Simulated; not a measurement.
{"formula": "C26H46Si2", "space_group": "P-1", "property": "refractive index and optical absorption", "method": {"name": "r²SCAN+rVV10 by independent particles, moved to HSE06's gap, without excitons, local fields, phonons or spin–orbit coupling", "program": "dft", "known_error": "In our tests on three crystals of molecules or rare-gas atoms the refractive index was 6 to 9% too high, partly because their relaxed cells are denser than the measured ones."}, "notes": ["Local fields, which are strong in a molecule or a molecular ion, would lower the index most along its bonds, and can halve the birefringence.", "The onsets rest on HSE06's gap, which is too narrow in such crystals, and leave out excitons, which lower a real edge and so take back much of that error, or reverse it. In our two tests, that gap lay 0.3 and 0.4 eV above the measured edge of absorption.", "Coordinates of k are in the reciprocal axes of the conventional cell.", "The remaining notes are on the crystal's structure and ground state.", "In a crystal of molecules, the gap in r²SCAN+rVV10 was typically 35 to 45% narrower than by G₀W₀ in our tests."], "caution": "The crystal's structure or ground state is in some doubt; see the notes after the results.", "values": {"refractive_index_at_long_wavelengths": 1.63, "electronic_permittivity": 2.67, "refractive_index_at_589_nm": 1.65, "refractive_index_at_589_nm_by_polarisation": {"at 27° from a": 1.6, "at 24° from b": 1.61, "at 37° from c": 1.74}, "birefringence_at_long_wavelengths": 0.126, "birefringence_at_589_nm": 0.14, "abbe_number": 47, "onset_of_direct_absorption_at_1_per_μm_eV": 6.27, "onset_above_band_gap_eV": 0.02, "onset_of_direct_absorption_at_10_per_μm_eV": 6.27, "direct_absorption_at_589_nm_per_μm": 0, "efficiency_of_an_ideal_solar_cell_0.5_μm_thick_by_direct_absorption_percent": 0.0}, "structure": {"cell": {"a": 6.231, "b": 10.085, "c": 10.513, "alpha": 77.36, "beta": 76.17, "gamma": 79.13}, "sites": [["Si", "2i", 0.2068, 0.2584, 0.4173], ["C", "2i", 0.0104, 0.7183, 0.4296], ["C", "2i", 0.0383, 0.4672, 0.9343], ["C", "2i", 0.0391, 0.437, 0.1774], ["C", "2i", 0.049, 0.7881, 0.9502], ["C", "2i", 0.0774, 0.66, 0.0564], ["C", "2i", 0.1098, 0.3689, 0.2734], ["C", "2i", 0.1861, 0.1317, 0.0435], ["C", "2i", 0.3099, 0.1065, 0.904], ["C", "2i", 0.297, 0.4371, 0.8989], ["C", "2i", 0.2557, 0.0758, 0.3931], ["C", "2i", 0.3988, 0.3548, 0.7867], ["C", "2i", 0.4807, 0.2025, 0.8305], ["C", "2i", 0.4729, 0.3046, 0.4351], ["H", "2i", 0.0259, 0.6157, 0.4069], ["H", "2i", 0.0326, 0.2069, 0.6563], ["H", "2i", 0.0235, 0.6894, 0.1544], ["H", "2i", 0.1157, 0.7647, 0.8504], ["H", "2i", 0.1733, 0.7329, 0.4408], ["H", "2i", 0.1889, 0.1089, 0.8425], ["H", "2i", 0.1704, 0.0328, 0.1109], ["H", "2i", 0.1558, 0.8564, 0.9641], ["H", "2i", 0.1103, 0.0467, 0.3709], ["H", "2i", 0.2829, 0.368, 0.7197], ["H", "2i", 0.2937, 0.0065, 0.4833], ["H", "2i", 0.2865, 0.1832, 0.0845], ["H", "2i", 0.2557, 0.6233, 0.0481], ["H", "2i", 0.4013, 0.0022, 0.9127], ["H", "2i", 0.3554, 0.3854, 0.9899], ["H", "2i", 0.359, 0.536, 0.8704], ["H", "2i", 0.4519, 0.4097, 0.4522], ["H", "2i", 0.3911, 0.7063, 0.6512], ["H", "2i", 0.3987, 0.8053, 0.1063], ["H", "2i", 0.3971, 0.0592, 0.3109], ["H", "2i", 0.5244, 0.236, 0.522], ["H", "2i", 0.4233, 0.8377, 0.2582], ["H", "2i", 0.4552, 0.5997, 0.2741]], "relaxed_in": "r²SCAN+rVV10", "starting_structure": "a measured one from the Crystallography Open Database"}, "ground_state": {"method": "r²SCAN+rVV10", "program": "dft", "energy_above_hull_meV_per_atom": 115, "magnetic_order": "none"}, "notes_on_the_results": {"notes": ["Every transition is moved up by 0.94 eV, which makes the least direct gap 6.27 eV, as in HSE06. The band gap in HSE06 is 6.25 eV, and without phonons nothing is absorbed between the two.", "The transition across r²SCAN+rVV10's least direct gap, at a point near k = (0.19, 0.56, 0.47), is allowed: its Kane energy 2|p|²/m is 2.57 eV, as a mean over polarisations.", "Some polarisation reaches 1 per μm at 6.27 eV, and at 6.48 eV all of them do, a spread of 0.21 eV. The first polarisation lies at 31° from c and the last at 23° from a, 87° apart.", "Up to 13 eV, the mean ε₂, smoothed by 0.1 eV, has peaks of 2.2 at 6.4 eV and 2.4 at 6.9 eV.", "The remaining notes are on the crystal's structure and ground state.", "The crystal's relaxation moved far from the starting structure.", "Its volume ends 11% smaller and its cell's b ends 8% shorter than in the measured structure from which it began. The calculation leaves out thermal and zero-point expansion."]}, "run_times": {"this_property": ["HSE06 single point with band energies (74 atoms, 12 k-points, bands at 9 k-points): 17 s on 32 vCPUs (AMD EPYC).", "r²SCAN+rVV10 single point with independent-particle optics (74 atoms, 40 k-points, 241 bands, k·p interpolation between the k-points): 81 s on 16 vCPUs (Intel Xeon).", "r²SCAN+rVV10 single point with independent-particle optics (74 atoms, 40 k-points, 1 k-point for the optics, 113 empty bands): 41 s on 16 vCPUs (AMD EPYC).", "Together these used 42 vCPU-minutes."]}}